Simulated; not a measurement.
{"material": "amorphous Lu₂Zr₂O₇ on SiGe", "family": "amorphous insulators on silicon, germanium and other cubic channels", "design": {"channel": "SiGe", "host": "Lu", "guest": "Zr", "share": 0.5, "nitrogen": 0}, "what": "one periodic stack of amorphous Lu₂Zr₂O₇ and SiGe(001), with two interfaces", "formula": "Lu20Zr20Ge44O86Si44", "method": "A stack is periodic, with two abrupt interfaces on SiGe(001), and has no native oxide, interlayer, hydrogen or fixed charge. The insulator has just enough extra anions to take the electrons of the faces' cut bonds. The channel is an unstrained, ordered cell of eight atoms, and not a random alloy. The insulator was melted and quenched between the faces by the learned potential PET-MAD, with every mass set to 25 u, under restraints that keep the channel whole, its back bonds free of anions, the anions apart and the film unpolarised. Then r²SCAN relaxed it for up to about eight steps at one k-point, with the channel's inner planes held, and lined up the two sides by the potentials at their atoms. The insulator's edges are medians over 6 cells of the glass alone, which PET-MAD quenched and r²SCAN relaxed. They are from PBE0 with 1/ε∞ of exact exchange, in one snapshot of PET-MAD's zero-point and 300 K vibrations. The channel's edges are HSE06's at r²SCAN's lattice, with the valence edge raised as spin–orbit coupling raises r²SCAN's. The code is our DFT code, but for the channel's lattice and spin–orbit shift and the glass's ε∞, which are VASP's.", "check_against_measurements": {"summary": "This method failed its check, against internal photoemission from one group on 12 channels and photoemission from seven groups on silicon. Between channels, a change in the insulator's conduction edge over the channel's valence edge was 0.68 eV off (root mean square), where 0.5 was allowed and predicting no change gives 0.70. A change of insulator was 0.69 eV off for electrons, against 0.64, and 0.87 for holes, against 0.92. Without silica, both were about twice as far off as predicting no change. Against internal photoemission, the conduction edges of insulators other than silica lay 0.5 eV too low on silicon, on average, and 0.5 eV too high on germanium. Barriers for holes were 0.7 eV too high on average, and Al₂O₃'s and HfO₂'s on silicon 0.9 to 2.3 eV too high. Nine of the alloy channels weren't compared, SiGe among them. The channel's gap, which the barrier for electrons subtracts, is unchecked, as are the density, the permittivity and the bonds.", "properties": {}}, "caveats": ["The potential feels no long-range field, and it sets where the ions near the interface end up, and so the interface's dipole. Melting eight pairs again in r²SCAN moved their mean barriers by up to 0.7 eV, and the standard errors leave that out.", "A stack has a gap if r²SCAN gives it over 0.3 eV at its one k-point. The others are averaged in, and the mean is unsound if they are the majority.", "By our own rule, a cell is partly crystallised if its cations' strongest Bragg peak is over half a perfect crystal's. Glassy ones have 0.15 to 0.4 of it, and some lie between.", "The hybrid's gaps of these glasses can miss those of real films by about 2 eV either way. Silica's is 9.9 eV against a measured 8.9 (Afanas'ev and Stesmans, 2000)."], "this_stack": {"electron_barrier_ev": 2.357, "hole_barrier_ev": 2.611, "r2scan_gap_at_one_k_point_ev": 0.888}, "mean_of_all_stacks": {"electron_barrier_ev": 2.185, "hole_barrier_ev": 2.782, "percent_with_a_gap": 100.0}, "partly_crystallised": false, "strongest_bragg_peak_of_the_cations": 0.328, "mean_atom_of_the_channel_faces": {"bonds_to_insulator_anions": 2.0, "bonds_to_insulator_cations": 0.0, "bonds_along_the_face": 0.0, "share_with_under_four_bonds": 0.0}, "largest_force_left_ev_angstrom": 0.062, "quench_ps": 13.8, "structure_from_learned_potential": {"lattice_angstrom": [[11.106, 0.0, 0.0], [0.0, 11.106, 0.0], [0.0, 0.0, 29.807]], "sites_fractional": [["Si", 0.9882, 0.978, 0.4711], ["Ge", 0.2756, 0.265, 0.4694], ["Si", 0.0179, 0.5286, 0.4688], ["Ge", 0.2278, 0.7391, 0.4673], ["Si", 0.5257, 0.0305, 0.4724], ["Ge", 0.7361, 0.2407, 0.4714], ["Si", 0.473, 0.4852, 0.4712], ["Ge", 0.7661, 0.783, 0.4623], ["Si", 0.1199, 0.3757, 0.4254], ["Ge", 0.3875, 0.1272, 0.4214], ["Si", 0.1183, 0.8779, 0.4199], ["Ge", 0.3779, 0.627, 0.422], ["Si", 0.6167, 0.38, 0.4241], ["Ge", 0.882, 0.1234, 0.4243], ["Si", 0.62, 0.8928, 0.42], ["Ge", 0.8824, 0.6304, 0.4187], ["Si", 0.0033, 0.2506, 0.3761], ["Ge", 0.2497, 0.0032, 0.3752], ["Si", 0.0043, 0.7532, 0.3716], ["Ge", 0.2457, 0.5001, 0.3752], ["Si", 0.507, 0.2528, 0.3736], ["Ge", 0.751, 0.0075, 0.3732], ["Si", 0.5034, 0.7531, 0.3751], ["Ge", 0.7456, 0.5016, 0.3754], ["Si", 0.1223, 0.125, 0.326], ["Ge", 0.3778, 0.375, 0.326], ["Si", 0.1223, 0.625, 0.326], ["Ge", 0.3778, 0.875, 0.326], ["Si", 0.6223, 0.125, 0.326], ["Ge", 0.8778, 0.375, 0.326], ["Si", 0.6223, 0.625, 0.326], ["Ge", 0.8778, 0.875, 0.326], ["Si", 0.0027, 0.0, 0.2794], ["Ge", 0.2472, 0.25, 0.2794], ["Si", 0.0027, 0.5, 0.2794], ["Ge", 0.2472, 0.75, 0.2794], ["Si", 0.5027, 0.0, 0.2794], ["Ge", 0.7472, 0.25, 0.2794], ["Si", 0.5027, 0.5, 0.2794], ["Ge", 0.7472, 0.75, 0.2794], ["Si", 0.1223, 0.375, 0.2329], ["Ge", 0.3778, 0.125, 0.2329], ["Si", 0.1223, 0.875, 0.2329], ["Ge", 0.3778, 0.625, 0.2329], ["Si", 0.6223, 0.375, 0.2329], ["Ge", 0.8778, 0.125, 0.2329], ["Si", 0.6223, 0.875, 0.2329], ["Ge", 0.8778, 0.625, 0.2329], ["Si", 0.0027, 0.25, 0.1863], ["Ge", 0.2472, 0.0, 0.1863], ["Si", 0.0027, 0.75, 0.1863], ["Ge", 0.2472, 0.5, 0.1863], ["Si", 0.5027, 0.25, 0.1863], ["Ge", 0.7472, 0.0, 0.1863], ["Si", 0.5027, 0.75, 0.1863], ["Ge", 0.7472, 0.5, 0.1863], ["Si", 0.1223, 0.125, 0.1397], ["Ge", 0.3778, 0.375, 0.1397], ["Si", 0.1223, 0.625, 0.1397], ["Ge", 0.3778, 0.875, 0.1397], ["Si", 0.6223, 0.125, 0.1397], ["Ge", 0.8778, 0.375, 0.1397], ["Si", 0.6223, 0.625, 0.1397], ["Ge", 0.8778, 0.875, 0.1397], ["Si", 0.0089, 0.9966, 0.0953], ["Ge", 0.2437, 0.2535, 0.0936], ["Si", 0.0034, 0.5001, 0.091], ["Ge", 0.2502, 0.7497, 0.0912], ["Si", 0.5043, 0.0004, 0.0914], ["Ge", 0.748, 0.2492, 0.0937], ["Si", 0.4957, 0.5087, 0.0957], ["Ge", 0.7476, 0.7503, 0.0909], ["Si", 0.1219, 0.3747, 0.0438], ["Ge", 0.3837, 0.1379, 0.0492], ["Si", 0.1326, 0.8847, 0.046], ["Ge", 0.3874, 0.6337, 0.0438], ["Si", 0.6144, 0.3818, 0.0538], ["Ge", 0.8917, 0.1269, 0.0517], ["Si", 0.6244, 0.8776, 0.0424], ["Ge", 0.8834, 0.6268, 0.0429], ["Si", 0.0179, 0.2285, 0.0], ["Ge", 0.2443, 0.0372, 0.9996], ["Si", 0.9964, 0.7772, 0.0018], ["Ge", 0.274, 0.4843, 0.0007], ["Si", 0.4893, 0.2792, 0.004], ["Ge", 0.7805, 0.9938, 0.0025], ["Si", 0.526, 0.7381, 0.9933], ["Ge", 0.7176, 0.5146, 0.0044], ["Zr", 0.1109, 0.8762, 0.6541], ["O", 0.52, 0.5665, 0.6478], ["Zr", 0.4845, 0.5741, 0.8098], ["O", 0.5686, 0.6549, 0.8661], ["O", 0.2587, 0.1801, 0.61], ["O", 0.7146, 0.7111, 0.6014], ["Zr", 0.9038, 0.3862, 0.5694], ["Zr", 0.4343, 0.784, 0.879], ["O", 0.4315, 0.759, 0.8083], ["O", 0.5711, 0.2064, 0.9678], ["O", 0.7114, 0.4209, 0.9561], ["O", 0.239, 0.5056, 0.593], ["O", 0.1516, 0.5259, 0.7204], ["O", 0.0286, 0.0335, 0.6267], ["O", 0.4783, 0.725, 0.5807], ["Lu", 0.7368, 0.4723, 0.753], ["O", 0.7965, 0.8773, 0.8724], ["O", 0.0559, 0.3218, 0.5433], ["Zr", 0.1017, 0.5324, 0.6479], ["O", 0.043, 0.004, 0.8859], ["O", 0.9502, 0.1339, 0.7091], ["Zr", 0.9367, 0.4695, 0.8486], ["O", 0.3326, 0.6206, 0.8756], ["O", 0.4691, 0.7982, 0.949], ["O", 0.8975, 0.5699, 0.7872], ["O", 0.6236, 0.6326, 0.9798], ["O", 0.0827, 0.3478, 0.6316], ["Lu", 0.8624, 0.6627, 0.5536], ["Zr", 0.8304, 0.7231, 0.6562], ["Zr", 0.4999, 0.3846, 0.6563], ["O", 0.4005, 0.5933, 0.7452], ["Lu", 0.4973, 0.2736, 0.8332], ["O", 0.4942, 0.0018, 0.6066], ["O", 0.7718, 0.0573, 0.9481], ["Zr", 0.163, 0.6775, 0.8971], ["Zr", 0.7986, 0.1951, 0.6775], ["O", 0.4736, 0.9667, 0.5171], ["O", 0.6181, 0.1351, 0.4934], ["Zr", 0.2082, 0.3293, 0.5753], ["O", 0.7799, 0.275, 0.5276], ["O", 0.6996, 0.8921, 0.7875], ["O", 0.9206, 0.268, 0.9634], ["Lu", 0.2953, 0.4059, 0.7425], ["Zr", 0.9391, 0.8811, 0.9096], ["O", 0.3558, 0.4335, 0.818], ["O", 0.2988, 0.9296, 0.7814], ["O", 0.1523, 0.7923, 0.7168], ["O", 0.0385, 0.0297, 0.5174], ["O", 0.456, 0.0505, 0.7247], ["O", 0.8869, 0.8769, 0.489], ["O", 0.1187, 0.1334, 0.9804], ["Lu", 0.4973, 0.0741, 0.9154], ["O", 0.3921, 0.2398, 0.7684], ["O", 0.8819, 0.0725, 0.7957], ["O", 0.366, 0.3937, 0.4873], ["O", 0.2515, 0.8378, 0.878], ["Zr", 0.0355, 0.6619, 0.748], ["O", 0.8173, 0.5952, 0.8705], ["Lu", 0.1222, 0.1743, 0.6619], ["O", 0.0561, 0.7467, 0.9532], ["Zr", 0.3039, 0.4333, 0.8879], ["Zr", 0.0085, 0.1901, 0.7734], ["O", 0.766, 0.2921, 0.7301], ["O", 0.3841, 0.1534, 0.8695], ["O", 0.6188, 0.4368, 0.8183], ["O", 0.4635, 0.8165, 0.717], ["O", 0.1627, 0.2418, 0.7343], ["Lu", 0.204, 0.1217, 0.8914], ["O", 0.593, 0.122, 0.7976], ["O", 0.891, 0.8741, 0.9831], ["O", 0.202, 0.0193, 0.6946], ["O", 0.6342, 0.6389, 0.7715], ["O", 0.6042, 0.2235, 0.6584], ["O", 0.0981, 0.5234, 0.8707], ["O", 0.163, 0.6991, 0.6367], ["O", 0.529, 0.5471, 0.5145], ["O", 0.9288, 0.5066, 0.5108], ["O", 0.9477, 0.8132, 0.7803], ["O", 0.8212, 0.2637, 0.6146], ["O", 0.3371, 0.3546, 0.6759], ["Lu", 0.9241, 0.9787, 0.5726], ["O", 0.9279, 0.8586, 0.685], ["Lu", 0.3263, 0.0323, 0.5693], ["O", 0.5562, 0.4096, 0.7228], ["O", 0.9411, 0.8007, 0.5981], ["Lu", 0.6566, 0.2003, 0.5787], ["Lu", 0.5101, 0.9337, 0.7849], ["O", 0.5454, 0.3775, 0.5897], ["Zr", 0.3048, 0.7556, 0.751], ["O", 0.6464, 0.175, 0.8832], ["Lu", 0.7297, 0.0389, 0.8378], ["Lu", 0.659, 0.4964, 0.8896], ["Zr", 0.5714, 0.6603, 0.7049], ["Lu", 0.5502, 0.959, 0.6727], ["O", 0.7044, 0.0549, 0.7035], ["O", 0.7375, 0.5854, 0.6941], ["O", 0.9712, 0.3393, 0.8033], ["O", 0.2754, 0.2025, 0.5246], ["Zr", 0.2799, 0.0948, 0.7493], ["O", 0.2356, 0.5415, 0.9472], ["O", 0.1929, 0.3014, 0.9001], ["O", 0.3848, 0.3697, 0.9845], ["O", 0.1738, 0.7036, 0.796], ["O", 0.5285, 0.9381, 0.8638], ["O", 0.7368, 0.0186, 0.581], ["Zr", 0.5881, 0.5662, 0.5783], ["Lu", 0.5696, 0.2077, 0.7344], ["Lu", 0.6008, 0.8688, 0.5641], ["O", 0.0189, 0.7657, 0.8677], ["O", 0.6786, 0.8092, 0.6847], ["Lu", 0.1181, 0.8882, 0.821], ["O", 0.8177, 0.3546, 0.8818], ["O", 0.2623, 0.7978, 0.5195], ["Zr", 0.7559, 0.2491, 0.9323], ["O", 0.9569, 0.543, 0.6035], ["O", 0.2433, 0.8955, 0.6063], ["O", 0.4798, 0.3984, 0.8936], ["O", 0.3148, 0.0357, 0.9461], ["O", 0.753, 0.503, 0.5665], ["Lu", 0.2873, 0.7092, 0.5807], ["O", 0.7098, 0.7496, 0.5167], ["Lu", 0.8416, 0.9477, 0.7393], ["O", 0.1191, 0.6246, 0.4864], ["O", 0.1436, 0.0923, 0.8049], ["O", 0.9661, 0.6215, 0.687], ["Lu", 0.7924, 0.7341, 0.8192]]}, "structure_after_r2scan": {"lattice_angstrom": [[11.106, 0.0, 0.0], [0.0, 11.106, 0.0], [0.0, 0.0, 29.807]], "sites_fractional": [["Si", 0.9866, 0.9769, 0.4689], ["Ge", 0.2735, 0.2616, 0.4652], ["Si", 0.0191, 0.5257, 0.4677], ["Ge", 0.2277, 0.7395, 0.4653], ["Si", 0.5218, 0.0217, 0.4682], ["Ge", 0.7317, 0.2334, 0.468], ["Si", 0.4754, 0.4788, 0.4658], ["Ge", 0.7648, 0.7805, 0.459], ["Si", 0.1188, 0.3735, 0.4242], ["Ge", 0.3841, 0.1228, 0.4191], ["Si", 0.1173, 0.8755, 0.4188], ["Ge", 0.3791, 0.6285, 0.4212], ["Si", 0.6187, 0.3744, 0.4213], ["Ge", 0.8826, 0.1243, 0.4233], ["Si", 0.6203, 0.8878, 0.4173], ["Ge", 0.883, 0.6282, 0.4183], ["Si", 0.0025, 0.2509, 0.3747], ["Ge", 0.2477, 0.0002, 0.3735], ["Si", 0.0027, 0.7517, 0.3708], ["Ge", 0.2456, 0.5, 0.3748], ["Si", 0.505, 0.2495, 0.3722], ["Ge", 0.7521, 0.0068, 0.3723], ["Si", 0.5021, 0.7518, 0.3733], ["Ge", 0.7466, 0.4999, 0.3742], ["Si", 0.1223, 0.125, 0.326], ["Ge", 0.3778, 0.375, 0.326], ["Si", 0.1223, 0.625, 0.326], ["Ge", 0.3778, 0.875, 0.326], ["Si", 0.6223, 0.125, 0.326], ["Ge", 0.8778, 0.375, 0.326], ["Si", 0.6223, 0.625, 0.326], ["Ge", 0.8778, 0.875, 0.326], ["Si", 0.0027, 0.0, 0.2794], ["Ge", 0.2472, 0.25, 0.2794], ["Si", 0.0027, 0.5, 0.2794], ["Ge", 0.2472, 0.75, 0.2794], ["Si", 0.5027, 0.0, 0.2794], ["Ge", 0.7472, 0.25, 0.2794], ["Si", 0.5027, 0.5, 0.2794], ["Ge", 0.7472, 0.75, 0.2794], ["Si", 0.1223, 0.375, 0.2329], ["Ge", 0.3778, 0.125, 0.2329], ["Si", 0.1223, 0.875, 0.2329], ["Ge", 0.3778, 0.625, 0.2329], ["Si", 0.6223, 0.375, 0.2329], ["Ge", 0.8778, 0.125, 0.2329], ["Si", 0.6223, 0.875, 0.2329], ["Ge", 0.8778, 0.625, 0.2329], ["Si", 0.0027, 0.25, 0.1863], ["Ge", 0.2472, 0.0, 0.1863], ["Si", 0.0027, 0.75, 0.1863], ["Ge", 0.2472, 0.5, 0.1863], ["Si", 0.5027, 0.25, 0.1863], ["Ge", 0.7472, 0.0, 0.1863], ["Si", 0.5027, 0.75, 0.1863], ["Ge", 0.7472, 0.5, 0.1863], ["Si", 0.1223, 0.125, 0.1397], ["Ge", 0.3778, 0.375, 0.1397], ["Si", 0.1223, 0.625, 0.1397], ["Ge", 0.3778, 0.875, 0.1397], ["Si", 0.6223, 0.125, 0.1397], ["Ge", 0.8778, 0.375, 0.1397], ["Si", 0.6223, 0.625, 0.1397], ["Ge", 0.8778, 0.875, 0.1397], ["Si", 0.0071, 0.9958, 0.095], ["Ge", 0.2438, 0.2518, 0.0934], ["Si", 0.0034, 0.4966, 0.0902], ["Ge", 0.2516, 0.7465, 0.0911], ["Si", 0.5053, 0.9971, 0.0916], ["Ge", 0.7484, 0.2478, 0.0931], ["Si", 0.4969, 0.506, 0.0944], ["Ge", 0.7496, 0.7457, 0.0905], ["Si", 0.1177, 0.366, 0.0417], ["Ge", 0.3818, 0.132, 0.0492], ["Si", 0.1264, 0.8756, 0.046], ["Ge", 0.384, 0.6274, 0.0411], ["Si", 0.6108, 0.3738, 0.0517], ["Ge", 0.8868, 0.1203, 0.0494], ["Si", 0.6223, 0.8689, 0.0417], ["Ge", 0.88, 0.6179, 0.0408], ["Si", 0.0139, 0.2163, 0.9967], ["Ge", 0.2405, 0.0254, 0.0025], ["Si", 0.9928, 0.7672, 0.0001], ["Ge", 0.2703, 0.4735, 0.9991], ["Si", 0.484, 0.2702, 0.0016], ["Ge", 0.7774, 0.9808, 0.0014], ["Si", 0.5261, 0.7302, 0.991], ["Ge", 0.7133, 0.5041, 0.0018], ["Zr", 0.0949, 0.8528, 0.6521], ["O", 0.5056, 0.5397, 0.6454], ["Zr", 0.471, 0.5467, 0.808], ["O", 0.5638, 0.6318, 0.8625], ["O", 0.2356, 0.1509, 0.6037], ["O", 0.695, 0.6858, 0.5979], ["Zr", 0.8962, 0.3685, 0.5691], ["Zr", 0.43, 0.7599, 0.8758], ["O", 0.423, 0.7339, 0.8052], ["O", 0.5626, 0.195, 0.965], ["O", 0.7099, 0.4079, 0.9536], ["O", 0.2224, 0.4838, 0.5893], ["O", 0.1417, 0.5015, 0.7172], ["O", 0.0085, 0.0096, 0.6241], ["O", 0.4593, 0.6953, 0.5746], ["Lu", 0.7251, 0.4424, 0.751], ["O", 0.7921, 0.8549, 0.8691], ["O", 0.0438, 0.3084, 0.5378], ["Zr", 0.0871, 0.5092, 0.647], ["O", 0.0408, 0.983, 0.883], ["O", 0.9359, 0.105, 0.7049], ["Zr", 0.93, 0.4433, 0.8464], ["O", 0.3278, 0.5961, 0.8716], ["O", 0.4748, 0.791, 0.9454], ["O", 0.8857, 0.5429, 0.7845], ["O", 0.6222, 0.6237, 0.9771], ["O", 0.0601, 0.326, 0.6265], ["Lu", 0.8436, 0.642, 0.5506], ["Zr", 0.8172, 0.6915, 0.6532], ["Zr", 0.4854, 0.3577, 0.6532], ["O", 0.3884, 0.5641, 0.7437], ["Lu", 0.4827, 0.2435, 0.8317], ["O", 0.4703, 0.9606, 0.6035], ["O", 0.7562, 0.0401, 0.9468], ["Zr", 0.1566, 0.6553, 0.895], ["Zr", 0.7844, 0.1662, 0.6729], ["O", 0.4694, 0.9554, 0.5123], ["O", 0.613, 0.1277, 0.488], ["Zr", 0.1929, 0.3076, 0.5717], ["O", 0.7761, 0.2595, 0.5243], ["O", 0.6857, 0.8656, 0.784], ["O", 0.9183, 0.2466, 0.958], ["Lu", 0.2831, 0.3776, 0.7397], ["Zr", 0.9343, 0.8605, 0.9067], ["O", 0.3436, 0.4044, 0.816], ["O", 0.2884, 0.9032, 0.7774], ["O", 0.1411, 0.766, 0.714], ["O", 0.0362, 0.017, 0.5169], ["O", 0.4426, 0.0228, 0.7204], ["O", 0.8783, 0.8813, 0.4837], ["O", 0.1192, 0.1227, 0.9775], ["Lu", 0.4955, 0.0441, 0.9161], ["O", 0.378, 0.2105, 0.7656], ["O", 0.8644, 0.0491, 0.7913], ["O", 0.3656, 0.3899, 0.4794], ["O", 0.2476, 0.8132, 0.8757], ["Zr", 0.0233, 0.6364, 0.7469], ["O", 0.8098, 0.5696, 0.8672], ["Lu", 0.1056, 0.1507, 0.6576], ["O", 0.052, 0.7324, 0.9516], ["Zr", 0.2963, 0.4114, 0.8865], ["Zr", 0.9916, 0.1651, 0.7686], ["O", 0.7557, 0.2646, 0.7257], ["O", 0.3752, 0.1248, 0.8721], ["O", 0.6057, 0.4078, 0.8149], ["O", 0.4475, 0.7856, 0.712], ["O", 0.1478, 0.2176, 0.7295], ["Lu", 0.1974, 0.0991, 0.8989], ["O", 0.58, 0.0967, 0.7945], ["O", 0.889, 0.8646, 0.9802], ["O", 0.1884, 0.9951, 0.6894], ["O", 0.6226, 0.6096, 0.7689], ["O", 0.5934, 0.1989, 0.6532], ["O", 0.0912, 0.5019, 0.8682], ["O", 0.1439, 0.675, 0.6334], ["O", 0.5345, 0.5329, 0.5097], ["O", 0.9302, 0.5004, 0.5093], ["O", 0.9348, 0.7874, 0.7776], ["O", 0.811, 0.2404, 0.6108], ["O", 0.3214, 0.3285, 0.6718], ["Lu", 0.907, 0.9574, 0.5689], ["O", 0.9128, 0.829, 0.6813], ["Lu", 0.3073, 0.0015, 0.5643], ["O", 0.5426, 0.3804, 0.7191], ["O", 0.9213, 0.7798, 0.5932], ["Lu", 0.6481, 0.1845, 0.5744], ["Lu", 0.4971, 0.9099, 0.7821], ["O", 0.5292, 0.3544, 0.5858], ["Zr", 0.2934, 0.7283, 0.7482], ["O", 0.6377, 0.1501, 0.8813], ["Lu", 0.7174, 0.0139, 0.8351], ["Lu", 0.651, 0.4715, 0.8859], ["Zr", 0.5594, 0.6306, 0.7029], ["Lu", 0.5344, 0.9267, 0.6694], ["O", 0.6897, 0.026, 0.699], ["O", 0.7244, 0.5539, 0.6907], ["O", 0.9619, 0.3152, 0.8004], ["O", 0.2713, 0.1981, 0.5197], ["Zr", 0.2638, 0.0682, 0.7447], ["O", 0.23, 0.5251, 0.9446], ["O", 0.1836, 0.2807, 0.8976], ["O", 0.3792, 0.3586, 0.981], ["O", 0.1624, 0.6788, 0.7934], ["O", 0.5207, 0.9148, 0.86], ["O", 0.7178, 0.999, 0.5768], ["Zr", 0.574, 0.5409, 0.5762], ["Lu", 0.5569, 0.1791, 0.7308], ["Lu", 0.5831, 0.8448, 0.5607], ["O", 0.0134, 0.7439, 0.866], ["O", 0.6658, 0.778, 0.6815], ["Lu", 0.1112, 0.8656, 0.8182], ["O", 0.8067, 0.3293, 0.8784], ["O", 0.2573, 0.8006, 0.5181], ["Zr", 0.7467, 0.2303, 0.9306], ["O", 0.9362, 0.5272, 0.6041], ["O", 0.222, 0.87, 0.6029], ["O", 0.4721, 0.3766, 0.8906], ["O", 0.3144, 0.013, 0.9499], ["O", 0.7408, 0.4779, 0.5626], ["Lu", 0.2677, 0.6869, 0.5772], ["O", 0.7063, 0.7449, 0.5125], ["Lu", 0.8272, 0.9205, 0.7357], ["O", 0.1251, 0.6187, 0.484], ["O", 0.1229, 0.0572, 0.7947], ["O", 0.9529, 0.5949, 0.6866], ["Lu", 0.7779, 0.7072, 0.8164]]}, "definitions": "The barrier for holes is the channel's valence edge less the insulator's, and that for electrons is the insulator's conduction edge less the channel's. By our own rule, the glass's valence edge passes over one filled level for every 20 anions, which in oxides usually puts it 0.2 to 0.7 eV under the highest, and with nitrogen can put it further. Its conduction edge passes over up to as many empty levels that are spread over fewer than ten atoms.", "run_times": ["r²SCAN and HSE06 on the channel's crystal in our DFT code (8 atoms): 40 s on 16 vCPUs (AMD EPYC).", "melt, quench and vibrations of the glass with PET-MAD, 6 runs (99 atoms): 1,345 to 3,132 s each on 4 vCPUs (AMD EPYC, Intel Xeon).", "r²SCAN relaxation of the glass in our DFT code, 6 runs (99 atoms): 239 to 642 s each on 16 vCPUs (AMD EPYC, Intel Xeon).", "levels of the glass in our DFT code, once with HSE06 and twice with dielectric-dependent PBE0, 6 runs (99 atoms): 578 to 1,385 s each on 16 vCPUs (AMD EPYC, Intel Xeon).", "melt and quench of the insulator on the channel with PET-MAD, 10 runs (214 atoms): 534 to 3,500 s each on 16 vCPUs (AMD EPYC, Intel Xeon).", "r²SCAN relaxation of the stack in our DFT code, 10 runs (214 atoms): 183 to 597 s each on 16 vCPUs (AMD EPYC, Intel Xeon)."]}